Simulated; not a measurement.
{"series": "The residual resistivity of aluminides with Nb on sites of Al, about 12 for each 100 of all the crystal's sites", "what_changes": "the host", "about": "These values are gathered from the members' own records, and the series may have further members that aren't given here. A pair of members is compared in the methods that have both. The methods disagree on it if two put it in opposite orders, each by more than any stated margin, and it's otherwise too close to tell if one is within that margin. Signs are counted likewise. A percentage is null where the mean size is within the margin. Agreement between methods doesn't show that they're right.", "quantities": [{"quantity": "the residual resistivity, in µΩ·cm", "methods_and_checks": ["The Kubo–Greenwood formula on plane-wave DFT in VASP, with our own extrapolation from an added scattering rate η to none, in three random supercells of about 200 sites, with their atoms at rest after relaxations by a learned potential and then PBEsol. The cells' scatter leaves a value unsure by several per cent or more, in all the methods alike, so close members' order is unsure. We didn't calculate whether a crystal would hold so much disorder. We compared about 680 of our results with about 3 defects for each 100 sites, in PBEsol, with the dilute limit by another method and program, which they needn't match exactly. In hosts with ample carriers, about 530 defects with no spin gave a median of 0.99 times that limit, with four fifths between 0.78 and 1.22 times, and all between 0.3 and 2.5. Another 70 weak scatterers, whose limit is under 5 µΩ·cm, gave 0.8 to 2.3 times, and 34 that were run with spin 0.2 to 1.9. In semimetals and other hosts with few carriers, 46 gave 0.1 to 3.3 times. That leaves out the cases that we call unresolved and ten whose guests lay in another place, and no larger amount was compared. The functionals share these errors, so their spread is no bound on them. This method narrowly passed its lab check on crystals. r²SCAN (or PBEsol, for three with moments) was off by a factor of 1.32 on average, where our limit for passing is 1.35, against the measured residual resistivities of 21 crystals with 2 to 26% of vacancies or solutes. It gave 0.6 to 1.3 times the measured value, but 3.5 times for one nitride whose perfect crystal is unstable. It put in the right order all ten pairs that differ only in amount, and whose measured values differ by over 20%. None had interstitials or exchanged atoms, and none was of NiAl, TiN, Ru, Mo, Rh or Ir."], "members": [{"member": "CuAl2 (θ phase), with 11.9 for each 100 of all its sites, which is 18% of its Al sites", "r²SCAN": 126.0, "PBEsol": 120.0, "LDA": 119.0}, {"member": "NiAl (CsCl type), with 11.8 for each 100 of all its sites, which is 24% of its Al sites", "note": "Its moments began parallel, and its electrons' spins never flip. Unaligned moments or spin–orbit coupling could raise the value. r²SCAN tends to overestimate metals' moments.", "PBEsol": 114.0, "r²SCAN": 114.0, "LDA": 114.0}, {"member": "RuAl (CsCl type), with 11.8 for each 100 of all its sites, which is 24% of its Al sites", "r²SCAN": 69.7, "PBEsol": 66.8, "LDA": 66.9}], "agreement": {"margin": 2.0, "all methods": {"on_each_member's_sign": {"agree": 3, "disagree": 0}, "on_each_pair's_order": {"agree": 3, "disagree": 0}}, "PBEsol against r²SCAN": {"on_each_member's_sign": {"agree": 3, "disagree": 0}, "on_each_pair's_order": {"agree": 3, "disagree": 0}, "mean_difference": -2.97, "mean_absolute_difference_as_percent_of_the_mean_size": 2.9, "mean_absolute_difference_in_changes_between_members_as_percent_of_their_mean_size": 10.7}, "LDA against r²SCAN": {"on_each_member's_sign": {"agree": 3, "disagree": 0}, "on_each_pair's_order": {"agree": 3, "disagree": 0}, "mean_difference": -3.27, "mean_absolute_difference_as_percent_of_the_mean_size": 3.2, "mean_absolute_difference_in_changes_between_members_as_percent_of_their_mean_size": 12.4}}}]}